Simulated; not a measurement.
{"formula": "Ti4NbC4", "space_group": "I4/m", "property": "shifts of the vibrations at Γ with pressure", "method": {"name": "harmonic modes at Γ, from force constants by perturbation theory in r²SCAN, in cells with 2% less and more volume, with the shape and atoms relaxed", "program": "The DFT code, with our own scripts for the modes and their slopes", "known_error": "In our only test on a metal, Sb, the slope was nearly twice the measured one, while in 14 insulators without moments, half of 62 measured slopes, all under 10 cm⁻¹ per GPa, were met within 0.4."}, "notes": ["A Grüneisen parameter is −d ln ν/d ln V, and a slope is that times the frequency over the bulk modulus, both at zero pressure and 0 K.", "In our tests on 20 non-magnetic metals in r²SCAN, 1.5 times the k-points along each axis changed the highest line's Grüneisen parameter by 3% or less in 18, and by 10 and 14% in the other two.", "In our tests, two codes' Grüneisen parameters differed by up to 0.15 for lines above 170 cm⁻¹, and mostly by up to 0.4 for those from 90 to 150, and none under 90 was compared.", "The k-points can move a metal's low modes far: in our tests a denser mesh raised one by half in one metal, and made a large imaginary one real in another."], "caution": "Some of these results are doubtful; see the notes after them.", "values": {"highest_mode_slope_cm-1_per_GPa": 2.7, "highest_mode_gruneisen_parameter": 0.9, "least_gruneisen_parameter_of_modes_from_50_cm-1": 0.8, "modes": [{"frequency_cm-1": 177, "symmetry": "Au", "allowed_in": "infrared", "gruneisen_parameter": 0.8, "slope_cm-1_per_GPa": 0.6, "kinetic_energy_and_motion": "Nb 72%, Ti 23%"}, {"frequency_cm-1": 247, "symmetry": "Eu", "allowed_in": "infrared", "gruneisen_parameter": 1.82, "slope_cm-1_per_GPa": 2.0, "kinetic_energy_and_motion": "Nb 51%, Ti 47%"}, {"frequency_cm-1": 288, "symmetry": "Ag", "allowed_in": "Raman", "gruneisen_parameter": 1.46, "slope_cm-1_per_GPa": 1.9, "kinetic_energy_and_motion": "Ti 98%"}, {"frequency_cm-1": 302, "symmetry": "Eg", "allowed_in": "Raman", "gruneisen_parameter": 1.02, "slope_cm-1_per_GPa": 1.4, "kinetic_energy_and_motion": "Ti 96%"}, {"frequency_cm-1": 312, "symmetry": "Bg", "allowed_in": "Raman", "gruneisen_parameter": 0.95, "slope_cm-1_per_GPa": 1.3, "kinetic_energy_and_motion": "Ti 98%"}, {"frequency_cm-1": 315, "symmetry": "Bu", "allowed_in": "neither Raman nor infrared", "gruneisen_parameter": 0.89, "slope_cm-1_per_GPa": 1.3, "kinetic_energy_and_motion": "Ti 95%"}, {"frequency_cm-1": 347, "symmetry": "Ag", "allowed_in": "Raman", "gruneisen_parameter": 1.36, "slope_cm-1_per_GPa": 2.1, "kinetic_energy_and_motion": "Ti 99%"}, {"frequency_cm-1": 350, "symmetry": "Eu", "allowed_in": "infrared", "gruneisen_parameter": 1.32, "slope_cm-1_per_GPa": 2.1, "kinetic_energy_and_motion": "Ti 82%, Nb 17%"}, {"frequency_cm-1": 355, "symmetry": "Bg", "allowed_in": "Raman", "gruneisen_parameter": 1.49, "slope_cm-1_per_GPa": 2.4, "kinetic_energy_and_motion": "Ti 100%"}, {"frequency_cm-1": 559, "symmetry": "Eu", "allowed_in": "infrared", "gruneisen_parameter": 1.5, "slope_cm-1_per_GPa": 3.8, "kinetic_energy_and_motion": "C 87%; stretches Ti–C and Nb–C"}, {"frequency_cm-1": 570, "symmetry": "Bg", "allowed_in": "Raman", "gruneisen_parameter": 1.36, "slope_cm-1_per_GPa": 3.5, "kinetic_energy_and_motion": "C 100%"}, {"frequency_cm-1": 576, "symmetry": "Bu", "allowed_in": "neither Raman nor infrared", "gruneisen_parameter": 1.67, "slope_cm-1_per_GPa": 4.3, "kinetic_energy_and_motion": "C 95%; stretches Ti–C"}, {"frequency_cm-1": 583, "symmetry": "Eg", "allowed_in": "Raman", "gruneisen_parameter": 1.59, "slope_cm-1_per_GPa": 4.2, "kinetic_energy_and_motion": "C 96%; stretches Ti–C"}, {"frequency_cm-1": 600, "symmetry": "Au", "allowed_in": "infrared", "gruneisen_parameter": 1.6, "slope_cm-1_per_GPa": 4.3, "kinetic_energy_and_motion": "C 81%, Ti 19%; stretches Ti–C"}, {"frequency_cm-1": 603, "symmetry": "Ag", "allowed_in": "Raman", "gruneisen_parameter": 0.98, "slope_cm-1_per_GPa": 2.7, "kinetic_energy_and_motion": "C 99%; stretches Ti–C"}, {"frequency_cm-1": 625, "symmetry": "Eu", "allowed_in": "infrared", "gruneisen_parameter": 0.99, "slope_cm-1_per_GPa": 2.8, "kinetic_energy_and_motion": "C 97%; stretches Ti–C"}, {"frequency_cm-1": 645, "symmetry": "Ag", "allowed_in": "Raman", "gruneisen_parameter": 1.17, "slope_cm-1_per_GPa": 3.4, "kinetic_energy_and_motion": "C 98%; stretches Ti–C"}, {"frequency_cm-1": 673, "symmetry": "Bg", "allowed_in": "Raman", "gruneisen_parameter": 0.9, "slope_cm-1_per_GPa": 2.7, "kinetic_energy_and_motion": "C 98%; stretches Ti–C"}], "bulk_modulus_GPa": 221, "percent_change_of_axes_for_1_percent_of_volume": {"a": 0.34, "c": 0.31}}, "structure": {"cell": {"a": 6.932, "c": 4.303}, "sites": [["Ti", "8h", 0.1848, 0.3889, 0], ["Nb", "2a", 0, 0, 0], ["C", "8h", 0.099, 0.7005, 0]], "relaxed_in": "r²SCAN", "starting_structure": "a calculated one from the Alexandria database"}, "ground_state": {"method": "r²SCAN", "program": "dft", "energy_above_hull_meV_per_atom": 41, "magnetic_order": "none"}, "notes_on_the_results": {"notes": ["If it's really a metal, free electrons largely hide the infrared lines.", "A separate calculation of its harmonic spectrum, by frozen waves, found no imaginary mode at its own wavevectors."]}, "run_times": {"this_property": ["r²SCAN relaxation in a fixed cell, 5 runs (9 atoms, 864 k-points): from 8 s to 15 s (both of those: 3 steps) on 16 vCPUs, summing to 53 s.", "r²SCAN DFPT Γ-point phonons with their ground state, 3 runs (9 atoms, 864 k-points): 6.2 to 9.1 min each on 16 vCPUs, summing to 22 min.", "Together these used 6.0 vCPU-hours."]}}